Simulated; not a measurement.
{"formula": "Ca2SiF8", "space_group": "C2/m", "property": "elastic stiffness", "method": {"name": "r²SCAN, from the stresses under strains of about 1% with the atoms relaxed, at 0 K", "program": "dft", "known_error": "In our tests of r²SCAN on semiconductors and insulators without moments, the bulk modulus was typically 6% from the measured one (167 crystals), and the shear modulus 4%, mostly too high (57)."}, "notes": ["The constants are the independent ones, in Voigt's notation, with x along a and y in the plane of a and b.", "The first three moduli are a polycrystal's, as Hill's means of Reuss's and Voigt's bounds, and they give the sound speeds and the Debye temperature. The hydrostatic bulk modulus is a single crystal's, in the limit of zero pressure. The minimum conductivity is Cahill's estimate of what vibrations alone would carry in the same solid fully disordered, at high temperature, and isn't the crystal's.", "An elastically stable crystal can still have unstable vibrations.", "The remaining notes are on the crystal's structure and ground state.", "The gap of a halide in r²SCAN is typically 25 to 35% too narrow, by our tests."], "caution": "Some of these results are doubtful; see the notes after them.", "values": {"bulk_modulus_GPa": 77.6, "shear_modulus_GPa": 24.2, "young_modulus_GPa": 65.8, "poisson_ratio": 0.36, "elastically_stable": true, "elastic_constants_GPa": {"C11": 173, "C12": 18.2, "C13": 65.8, "C22": 145, "C23": 30.1, "C33": 163, "C44": 22.6, "C55": 57.0, "C66": 9.8, "C15": -9.7, "C25": 13.3, "C35": -5.9, "C46": 13.3}, "density_g_per_cm3": 3.21, "hydrostatic_bulk_modulus_GPa": 76.5, "bulk_modulus_bounds_GPa": [76.5, 78.8], "shear_modulus_bounds_GPa": [6.1, 42.3], "universal_anisotropy_index": 30, "bulk_over_shear_modulus": 3.21, "young_moduli_along_x_y_z_GPa": [145, 135, 134], "linear_compressibilities_along_x_y_z_per_TPa": [3.82, 5.74, 3.52], "longitudinal_sound_speed_km_per_s": 5.86, "transverse_sound_speed_km_per_s": 2.75, "mean_sound_speed_km_per_s": 3.09, "debye_temperature_K": 400, "minimum_lattice_thermal_conductivity_W_per_m_K": 1.2}, "structure": {"cell": {"a": 9.183, "b": 7.021, "c": 4.434, "beta": 109.47}, "sites": [["Ca", "4i", 0.3373, 0, 0.6474], ["Si", "2a", 0, 0, 0], ["F", "4i", 0.1127, 0, 0.7777], ["F", "4i", 0.4059, 0, 0.1948], ["F", "8j", 0.1168, 0.1705, 0.2411]], "relaxed_in": "r²SCAN", "starting_structure": "a calculated one from the Alexandria database"}, "ground_state": {"method": "r²SCAN", "program": "dft", "energy_above_hull_meV_per_atom": 16, "magnetic_order": "none"}, "notes_on_the_results": {"notes": ["The crystal is so anisotropic that its polycrystal's shear modulus, and what follows from that, is only a rough guide. The stiffness against a strain in the proportions ε₄ = −0.6, ε₆ = 1 is so near zero that a small error could make the crystal unstable.", "With so soft a strain, the shear modulus, and all that follows from that, is rough."]}, "run_times": {"this_property": ["r²SCAN relaxation in a fixed cell for the elastic constants, 9 runs (11 atoms, 147 k-points): from 4 s (2 steps) to 12 s (5 steps) on 16 vCPUs, summing to 72 s."]}}